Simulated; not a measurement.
{"formula": "CsV2P5O16", "space_group": "Pc", "property": "band gap", "method": {"name": "HSE06, without phonons or spin–orbit coupling", "program": "dft", "known_error": "In our tests on seven magnetic oxides of Ti or V, HSE06's gap was 0.9 to 2.2 eV wider than the measured one."}, "notes": ["The least direct gap is taken within one spin.", "Excitations within a partly filled d shell can absorb light far below this gap.", "Coordinates of k are in the reciprocal axes of the conventional cell.", "The remaining notes are on the crystal's structure and ground state.", "r²SCAN+U can choose the wrong magnetic order, or give one to a crystal that really has none."], "caution": "The crystal's structure or ground state is in some doubt; see the notes after the results.", "values": {"band_gap_eV": 3.3, "gap_type": "indirect, but nearly direct", "valence_top_at": "zone-boundary point k = (0.5, 0.5, 0)", "conduction_bottom_at": "Γ", "least_direct_gap_eV": 3.32, "least_direct_gap_at": "zone-boundary point k = (0.5, 0.5, 0)", "sizes_of_the_largest_moments_within_atomic_spheres_μB": {"V": 1.54}}, "structure": {"cell": {"a": 7.564, "b": 9.461, "c": 10.293, "beta": 112.04}, "sites": [["Cs", "2a", -0.0011, 0.1964, -0.0003], ["V", "2a", 0.076, 0.3685, 0.6095], ["V", "2a", 0.6233, 0.1435, 0.2142], ["P", "2a", 0.3867, 0.1382, 0.6183], ["P", "2a", 0.4313, 0.2935, 0.8743], ["P", "2a", 0.4854, 0.4605, 0.2382], ["P", "2a", 0.7219, 0.127, 0.5488], ["P", "2a", 0.8752, 0.4188, 0.2718], ["O", "2a", 0.1907, 0.199, 0.5516], ["O", "2a", 0.2177, 0.2994, 0.8121], ["O", "2a", 0.315, 0.4785, 0.6241], ["O", "2a", 0.3901, 0.0188, 0.1431], ["O", "2a", 0.4837, 0.3071, 0.2705], ["O", "2a", 0.504, 0.2123, 0.7669], ["O", "2a", 0.5071, 0.1803, 0.5294], ["O", "2a", 0.5194, 0.4479, 0.8783], ["O", "2a", 0.5232, 0.2291, 0.0145], ["O", "2a", 0.668, 0.4962, 0.2038], ["O", "2a", 0.7024, 0.0699, 0.4053], ["O", "2a", 0.7711, 0.0117, 0.6585], ["O", "2a", 0.8449, 0.2603, 0.251], ["O", "2a", 0.8481, 0.2547, 0.596], ["O", "2a", 0.9534, 0.4604, 0.424], ["O", "2a", 0.986, 0.4708, 0.1873]], "relaxed_in": "r²SCAN+U (U = 1 eV on V)", "starting_structure": "a calculated one from the Materials Project"}, "ground_state": {"method": "r²SCAN+U", "program": "dft", "energy_above_hull_meV_per_atom": 0, "band_gap_eV": 1.63, "magnetic_order": "ferromagnetic", "kind_of_order_is_decided_in_this_method": false}, "notes_on_the_results": {"notes": ["Both edges belong to the majority spin.", "The remaining notes are on the crystal's structure and ground state.", "The magnetic order is undecided, since the lowest states are too close to rank with confidence.", "The gap depends on the order: in r²SCAN+U and on the same k-points, another state, with opposed spins and no net moment, has a gap that is 0.09 eV wider."]}, "run_times": {"this_property": ["HSE06 single point with band energies (48 atoms, 12 k-points, bands at 6 k-points, spin-polarised): 2.3 min on 32 vCPUs (AMD EPYC)."]}}